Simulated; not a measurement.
{"molecule": "TiBr", "what": "How titanium monobromide ionises, takes up an electron and breaks into ions, in the gas", "formula": "BrTi", "about": "Each species is calculated as one molecule in vacuum, in its lowest form found. Molecules are chosen to fill series, and some have never been made.", "series": ["The ions of MBr, in the gas", "The ions of TiX, in the gas", "The ions of TiClₙBr, in the gas", "The ions of TiBrₙ, in the gas", "Ions by the loss of Br from MBr, in the gas", "Ions by the loss of X from TiX, in the gas", "Ions by the loss of Br from TiClₙBr, in the gas", "Ions by the loss of Br from TiBrₙ, in the gas"], "method": {"program": "PySCF 2.15.1, with density fitting. Our own code converges most of its orbitals, by direct minimisation, moves the atoms, and does some of its sums in a faster order.", "structures": "Relaxed in ωB97X-D3(BJ) and def2-TZVP (def2-SVP on C and H past 12 atoms), with core potentials beyond Kr, and with diffuse s and p functions for an anion. Differences of its forces gave the harmonic vibrations. Hirshfeld's charges and spins rest on spherical, spin-restricted Hartree–Fock atoms in their ground configurations, with fractional fillings.", "search": "A neutral's shapes, conformers and spins were searched with the learned potential OrbMol-v2, and then with DFT. Each ion was relaxed in its likely spins, first in def2-SVP, from the neutral's structure, from forms that the potential proposed and, with up to 8 atoms, from stretched and bent ones. It's the lowest form that any start reached, even if its bonds changed. Other isomers weren't searched for, and may lie lower.", "energies": "Differences of single points on those structures, with all electrons and scalar relativity (X2C), in x2c-TZVPPall with diffuse s, p and d functions (on H, x2c-TZVPall with a diffuse s). Each electronic state is the lowest found in ωB97X-D3(BJ), and the other methods start from it. Open shells are unrestricted, and so is a singlet where that was found to lower it. The main method is ωB97M-V, whose VV10 term is added after convergence, and B2GP-PLYP is a double hybrid. Each species has the spin that is lowest in ωB97M-V, unless all three other functionals put another lower. PBE0, and r²SCAN more so, tend to spread a hole or an extra electron too widely, which makes such ions too stable. An anion counts only if it holds its electron, in ωB97M-V and at its own structure, since the energy of one that doesn't depends on the basis.", "CCSD(T)": "On BHandHLYP's determinant of the same state, in x2c-QZVPPall with diffuse s to f functions (on H, x2c-TZVPPall with diffuse s and p). The empty orbitals are cut to the natural ones with fillings over about 10⁻⁴, and MP2 adds the rest. The valence is correlated, with the outer core of groups 1 to 12 and the filled d shell of groups 13 and 14. It isn't extrapolated to a complete basis.", "shared_terms": "Every method's value includes the same spin–orbit shift, from two-component X2C with Boettger's screening, in a split-valence basis, with 30% exact and 70% non-collinear Slater exchange, whose spin part is scaled where a transition metal's spin would otherwise change. In tests that scaling itself lowered a state by up to 0.14 eV (2% of an ionisation energy), and which states had it isn't recorded. The shift can also miss much of a degenerate level's lowering, which matters most in small radicals of heavy metals. Adiabatic values and thresholds are for 0 K, with the same unscaled zero-point energies. Vertical ones have none. An affinity is positive where the anion lies below the neutral.", "neutrals_whose_search_was_refined_in_PBE0-D3(BJ)_in_dft": ["TiBr"]}, "checks_against_measurements": ["On 24 measured vertical ionisation energies of transition metals' compounds (d⁰ and d¹⁰ halides and oxides, metallocenes and two carbonyls), ωB97M-V is off by a mean of 0.22 eV (2.3%), which passes the limit of 5% that was set beforehand, as do its trends. Its mean signed error is -0.7%, and its largest is 0.64 eV. Its differences between related molecules are 32% off, and 27 of the 30 that are clearly not zero have the right sign. The other methods' mean errors are PBE0-D3(BJ) 3.5% on 24, r²SCAN-D4 4.2% on 24, B2GP-PLYP-D3(BJ) 4.2% on 24, CCSD(T) 1.6% on 16.", "On 23 measured adiabatic ionisation energies of transition metals' compounds (small oxides, carbonyls, Cp compounds and three monofluorides), ωB97M-V is off by a mean of 0.22 eV (2.9%), which passes the limit of 5% that was set beforehand, as do its trends. It had no case like this one, so this counts as unchecked.", "On 36 measured adiabatic electron affinities of transition metals' compounds (mostly oxides and carbonyls, with only two halides), ωB97M-V is off by a mean of 0.20 eV (9.8%), which passes the limit of 12% that was set beforehand, as do its trends. It had no case like this one, so this counts as unchecked.", "On 14 measured vertical detachment energies (two thirds of them of metal halides' closed-shell anions), ωB97M-V is off by a mean of 0.13 eV (2.7%), but that is too few to judge. It gave no value for 1 more. Its mean signed error is -2.0%, and its largest is 0.22 eV. Its differences between related molecules are 17% off, and 5 of the 5 that are clearly not zero have the right sign. The other methods' mean errors are PBE0-D3(BJ) 11.1% on 14, r²SCAN-D4 15.0% on 14, B2GP-PLYP-D3(BJ) 5.4% on 14, CCSD(T) 1.2% on 14.", "On 16 measured thresholds of dissociative ionisation (of halomethanes, three hydrides and three carbonyls), ωB97M-V is off by a mean of 0.25 eV (2.1%), which passes the limit of 3% that was set beforehand, as do its trends. It had no case like this one, so this counts as unchecked.", "Vertical affinities and the other thresholds have no check of their own."], "check_of_the_search": "120 of these molecules, of up to 25 atoms, were drawn at random and calculated again from other starts, with twice the search. Of 63 main-group ones, 59 kept their ionisation energies and adiabatic affinity within 0.05 eV (about 0.5% of an ionisation energy), and in 1 a value changed by over 0.2 eV or only one search found the ion. Of 57 with a transition metal, 54 kept their ionisation energies and adiabatic affinity within 0.05 eV (about 0.5% of an ionisation energy), and in none a value changed by over 0.2 eV or only one search found the ion.", "check_in_a_second_code": "Psi4 1.11 repeated ωB97M-V's single points for 56 small molecules drawn at random, from its own first guess and with no search for the electronic state. Of 99 adiabatic ionisation energies and affinities, 88 agree within 0.02 eV (about 0.2% of an ionisation energy, or 1% of an affinity), and 9 differ by over 0.1 eV. In 8 of those Psi4's total energies are the higher, as they would be if it stopped in a higher state. The median difference is 0.3 meV. ", "doubts": ["Some of these results are doubtful; see the notes after them."], "ionisation": {"vertical_ionisation_energy": {"eV": {"ωB97M-V": 6.95, "PBE0-D3(BJ)": 7.08, "r²SCAN-D4": 7.2, "B2GP-PLYP-D3(BJ)": 6.96, "CCSD(T)": 7.02}, "agreement": "They agree on its sign, and span 0.25 eV (4% of ωB97M-V's).", "of_which_eV": {"spin–orbit": 0.0}}, "adiabatic_ionisation_energy": {"eV": {"ωB97M-V": 6.9, "PBE0-D3(BJ)": 7.03, "r²SCAN-D4": 7.04, "B2GP-PLYP-D3(BJ)": 6.93, "CCSD(T)": 6.98}, "agreement": "They agree on its sign, and span 0.14 eV (2% of ωB97M-V's).", "of_which_eV": {"zero-point": 0.0, "spin–orbit": 0.0}}, "the_ion's_relaxation_from_the_neutral's_structure_in_ωB97M-V_eV": -0.05, "the_orbital_that_is_emptied_in_ωB97M-V": {"percent_on": {"Ti 4s": 71, "Ti 3d": 23, "beyond the free atoms' filled and partly filled shells": 6}, "rms_radius_Å": 1.8, "without_that_electron_it_is_a": "triplet"}}, "attachment": {"vertical_electron_affinity": {"eV": {"ωB97M-V": 1.16, "PBE0-D3(BJ)": 0.99, "r²SCAN-D4": 0.91, "B2GP-PLYP-D3(BJ)": 1.12, "CCSD(T)": 1.3}, "agreement": "They agree on its sign, and span 0.39 eV (34% of ωB97M-V's).", "of_which_eV": {"spin–orbit": 0.0}}, "adiabatic_electron_affinity": {"eV": {"ωB97M-V": 1.23, "PBE0-D3(BJ)": 1.03, "r²SCAN-D4": 0.93, "B2GP-PLYP-D3(BJ)": 1.2, "CCSD(T)": 1.36}, "agreement": "They agree on its sign, and span 0.43 eV (35% of ωB97M-V's).", "of_which_eV": {"zero-point": 0.01, "spin–orbit": 0.0}}, "anion's_vertical_detachment_energy": {"eV": {"ωB97M-V": 1.28, "PBE0-D3(BJ)": 1.1, "r²SCAN-D4": 1.01, "B2GP-PLYP-D3(BJ)": 1.25, "CCSD(T)": 1.42}, "agreement": "They agree on its sign, and span 0.41 eV (32% of ωB97M-V's).", "of_which_eV": {"spin–orbit": 0.0}}, "the_ion's_relaxation_from_the_neutral's_structure_in_ωB97M-V_eV": -0.06, "the_extra_electron's_orbital_in_the_relaxed_anion_in_ωB97M-V": {"percent_on": {"Ti 4s": 80, "Ti 3d": 4, "beyond the free atoms' filled and partly filled shells": 12}, "rms_radius_Å": 2.5, "without_that_electron_it_is_a": "quartet"}}, "breaking": {"a_threshold_is": "The least energy that an electron has to bring, for two parts at rest in their lowest forms. An ion can appear later than that, since no barrier or rate of breaking is calculated, and attachment happens only at the molecule's resonances, which aren't calculated either. A negative threshold means that the step gives out energy. To break a bond into neutrals or an ion pair, an electron usually has to excite the molecule first, which can take several eV more than the energy given. Only the breaks that are listed were calculated, and another, such as one within a ligand or the loss of H2 or HX, may need less.", "breaks": [{"parts": [{"species": "Ti", "name": "titanium atom", "spins": {"Ti": "triplet", "Ti⁺": "quartet", "Ti⁻": "quartet"}, "in_ωB97M-V_eV": {"adiabatic ionisation energy": 6.6, "adiabatic electron affinity": 0.06}}, {"species": "Br", "name": "bromine atom", "spins": {"Br": "doublet", "Br⁺": "triplet", "Br⁻": "singlet"}, "in_ωB97M-V_eV": {"adiabatic ionisation energy": 11.71, "adiabatic electron affinity": 3.23}}], "thresholds": [{"bond dissociation energy at 0 K": "TiBr → Ti + Br", "eV": {"ωB97M-V": 3.61, "PBE0-D3(BJ)": 4.08, "r²SCAN-D4": 4.53, "B2GP-PLYP-D3(BJ)": 3.66, "CCSD(T)": 3.57}, "agreement": "They agree on its sign, and span 0.96 eV (27% of ωB97M-V's).", "of_which_eV": {"zero-point": -0.02, "spin–orbit": -0.16}}, {"dissociative ionisation": "e⁻ + TiBr → Ti⁺ + Br + 2 e⁻", "eV": {"ωB97M-V": 10.21, "PBE0-D3(BJ)": 10.49, "r²SCAN-D4": 10.65, "B2GP-PLYP-D3(BJ)": 10.47, "CCSD(T)": 10.65}, "agreement": "They agree on its sign, and span 0.44 eV (4% of ωB97M-V's).", "of_which_eV": {"zero-point": -0.02, "spin–orbit": -0.15}, "dissociation_energy_of_TiBr⁺_into_these_in_ωB97M-V_eV": 3.31}, {"dissociative ionisation": "e⁻ + TiBr → Ti + Br⁺ + 2 e⁻", "eV": {"ωB97M-V": 15.32, "PBE0-D3(BJ)": 15.83, "r²SCAN-D4": 16.35, "B2GP-PLYP-D3(BJ)": 15.33, "CCSD(T)": 15.24}, "agreement": "They agree on its sign, and span 1.11 eV (7% of ωB97M-V's).", "of_which_eV": {"zero-point": -0.02, "spin–orbit": -0.21}, "dissociation_energy_of_TiBr⁺_into_these_in_ωB97M-V_eV": 8.42}, {"dissociative attachment": "e⁻ + TiBr → Ti⁻ + Br", "eV": {"ωB97M-V": 3.55, "PBE0-D3(BJ)": 3.69, "r²SCAN-D4": 3.7, "B2GP-PLYP-D3(BJ)": 3.77, "CCSD(T)": 3.67}, "agreement": "They agree on its sign, and span 0.22 eV (6% of ωB97M-V's).", "of_which_eV": {"zero-point": -0.02, "spin–orbit": -0.15}, "dissociation_energy_of_TiBr⁻_into_these_in_ωB97M-V_eV": 4.78}, {"dissociative attachment": "e⁻ + TiBr → Ti + Br⁻", "eV": {"ωB97M-V": 0.38, "PBE0-D3(BJ)": 0.82, "r²SCAN-D4": 1.21, "B2GP-PLYP-D3(BJ)": 0.42, "CCSD(T)": 0.31}, "agreement": "They agree on its sign, and span 0.90 eV (237% of ωB97M-V's).", "of_which_eV": {"zero-point": -0.02, "spin–orbit": 0.0}, "dissociation_energy_of_TiBr⁻_into_these_in_ωB97M-V_eV": 1.61}, {"ion pair": "e⁻ + TiBr → Ti⁺ + Br⁻ + e⁻", "eV": {"ωB97M-V": 6.98, "PBE0-D3(BJ)": 7.23, "r²SCAN-D4": 7.32, "B2GP-PLYP-D3(BJ)": 7.24, "CCSD(T)": 7.39}, "agreement": "They agree on its sign, and span 0.41 eV (6% of ωB97M-V's).", "of_which_eV": {"zero-point": -0.02, "spin–orbit": 0.0}}]}], "notes": ["In ωB97M-V the lowest dissociative ionisation here is e⁻ + TiBr → Ti⁺ + Br + 2 e⁻, at 10.21 eV. It's the lowest in the other methods too.", "In ωB97M-V the lowest dissociative attachment here is e⁻ + TiBr → Ti + Br⁻, at 0.38 eV. It's the lowest in the other methods too."]}, "structures": [{"species": "TiBr", "spin": "quartet", "⟨S²⟩_in_ωB97M-V": 3.75, "spins_relaxed": ["doublet", "quartet"], "electronic_energies_of_other_low_spins_over_this_one_eV": {"doublet": {"ωB97M-V": 0.32, "PBE0-D3(BJ)": 0.57, "r²SCAN-D4": 0.59, "B2GP-PLYP-D3(BJ)": 0.38, "note": "This is a mixture of spins (⟨S²⟩ is 1.44 in ωB97M-V), so the pure doublet's gap may differ much."}}, "in_ωB97X-D3(BJ)": {"parts": [{"part": "Ti", "count": 1, "Hirshfeld_charge_e": 0.29, "Hirshfeld_spin": 2.94}, {"part": "Br", "count": 1, "distances_Å": {"Ti–Br": 2.412}, "Hirshfeld_charge_e": -0.29, "Hirshfeld_spin": 0.06}], "zero_point_energy_eV": 0.019, "harmonic_wavenumbers_cm⁻¹": "312", "atoms_Å": "Ti 0.000 0.000 0.000; Br -1.149 -2.057 -0.517"}}, {"species": "TiBr⁺", "spin": "triplet", "⟨S²⟩_in_ωB97M-V": 2.01, "spins_relaxed": ["singlet", "triplet", "quintet"], "electronic_energies_of_other_low_spins_over_this_one_eV": {"singlet": {"ωB97M-V": 0.41, "PBE0-D3(BJ)": 0.4, "r²SCAN-D4": 0.5, "B2GP-PLYP-D3(BJ)": 0.42, "note": "This is a mixture of spins (⟨S²⟩ is 0.98 in ωB97M-V), so the pure singlet's gap may differ much. It's probably about twice as large."}}, "starts_relaxed": {"by DFT": 9}, "in_ωB97X-D3(BJ)": {"parts": [{"part": "Ti", "count": 1, "Hirshfeld_charge_e": 1.07, "Hirshfeld_spin": 1.96}, {"part": "Br", "count": 1, "distances_Å": {"Ti–Br": 2.32}, "Hirshfeld_charge_e": -0.07, "Hirshfeld_spin": 0.04}], "zero_point_energy_eV": 0.024, "harmonic_wavenumbers_cm⁻¹": "382", "atoms_Å": "Ti 0.000 0.000 0.000; Br -1.117 -1.980 -0.462"}}, {"species": "TiBr⁻", "spin": "triplet", "⟨S²⟩_in_ωB97M-V": 2.02, "spins_relaxed": ["singlet", "triplet", "quintet"], "electronic_energies_of_other_low_spins_over_this_one_eV": {"singlet": {"ωB97M-V": 0.44, "PBE0-D3(BJ)": 0.48, "r²SCAN-D4": 0.53, "B2GP-PLYP-D3(BJ)": 0.53, "note": "This is a mixture of spins (⟨S²⟩ is 1.01 in ωB97M-V), so the pure singlet's gap may differ much. It's probably about twice as large."}}, "starts_relaxed": {"by DFT": 9}, "in_ωB97X-D3(BJ)": {"parts": [{"part": "Ti", "count": 1, "Hirshfeld_charge_e": -0.55, "Hirshfeld_spin": 1.97}, {"part": "Br", "count": 1, "distances_Å": {"Ti–Br": 2.535}, "Hirshfeld_charge_e": -0.45, "Hirshfeld_spin": 0.04}], "zero_point_energy_eV": 0.014, "harmonic_wavenumbers_cm⁻¹": "229", "atoms_Å": "Ti 0.000 0.000 0.000; Br -1.220 -2.164 -0.505"}}], "notes_on_the_results": {"doubts": ["ωB97M-V is 0.44 eV from CCSD(T) for e⁻ + TiBr → Ti⁺ + Br + 2 e⁻ (and over 0.35 eV for 1 more threshold), so the main value is unsure.", "The spin–orbit shift, which is only rough for a transition metal's ions, is 0.21 eV for e⁻ + TiBr → Ti + Br⁺ + 2 e⁻ (and over 0.1 eV for 3 more thresholds).", "In r²SCAN-D4, TiBr⁺ slid away from the electronic state that it started in.", "The methods disagree on the spin of Ti: the quintet is lower in r²SCAN-D4, by up to 0.37 eV. The relaxed Ti is taken as the triplet in every method."]}, "run_times": ["ωB97X-D3(BJ) relaxations of a neutral species, with its vibrations, and its single points in four functionals and with spin–orbit coupling, and its ions at that structure, its Hartree–Fock orbitals and its dipole in small fields, in PySCF, 3 runs (1 to 2 atoms): 18 to 386 s each on 4 vCPUs (AMD EPYC).", "CCSD(T) in a quadruple-zeta basis, in PySCF, 9 runs (1 to 2 atoms): 13 to 191 s each on 4 vCPUs (AMD EPYC).", "ωB97X-D3(BJ) relaxations of a cation, with its vibrations, and its single points in four functionals and with spin–orbit coupling, in PySCF, 3 runs (1 to 2 atoms): 17 to 308 s each on 4 vCPUs (AMD EPYC).", "ωB97X-D3(BJ) relaxations of an anion, with its vibrations, and its single points in four functionals and with spin–orbit coupling, in PySCF, 3 runs (1 to 2 atoms): 22 to 320 s each on 4 vCPUs (AMD EPYC)."]}